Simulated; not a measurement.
{"formula": "MgHg2Se2S", "space_group": "Cmc2_1", "property": "Raman spectrum", "method": {"name": "harmonic modes at Γ, from force constants by displacements in r²SCAN+rVV10, and Born charges and Raman tensors by perturbation theory in r²SCAN, with Placzek's formula for a powder's areas at 532 nm and 300 K, off resonance", "program": "The DFT code, with our own scripts for the modes, their symmetries and their areas", "known_error": "In our tests on 40 insulators, half of 110 measured Raman lines were met within 1.4%, and nine in ten within 7%; the line of largest area was the one that is measured strongest in 8 of 10 crystals (whose spectra we took from memory), and no efficiency was set against a measured one."}, "notes": ["Strongest means of largest area. Widths aren't calculated, and a narrow line may stand taller.", "Only a few kinds of bond are examined in naming a mode's motion, so it may also stretch others.", "Stability away from Γ wasn't calculated.", "The values leave out spin–orbit coupling.", "The remaining notes are on the crystal's structure and ground state.", "Without spin–orbit coupling, a narrow gap in r²SCAN+rVV10 of a compound of Sb, Te, Hg or Tl can be too wide as well as too narrow."], "caution": "Some of these results are doubtful; see the notes after them.", "structure": {"cell": {"a": 12.689, "b": 7.304, "c": 6.915}, "sites": [["Mg", "4a", 0, 0.1529, 0], ["Hg", "8b", 0.1619, 0.3232, 0.4789], ["Se", "8b", 0.1591, 0.3288, 0.8652], ["S", "4a", 0, 0.1498, 0.3524]], "relaxed_in": "r²SCAN+rVV10", "starting_structure": "a calculated one from the Alexandria database"}, "values": {"lines_allowed_by_symmetry": 33, "strongest_line_cm-1": 82, "strongest_line_percent_of_area": 47, "strongest_line_efficiency_1e-9_per_cm_per_sr": 1800, "total_efficiency_1e-9_per_cm_per_sr": 3800, "lines": [{"frequency_cm-1": 21, "symmetry": "A1", "area_percent_of_strongest": null, "kinetic_energy_and_motion": "Hg 83%, Se 16%"}, {"frequency_cm-1": 22, "symmetry": "A2", "area_percent_of_strongest": null, "kinetic_energy_and_motion": "Hg 82%"}, {"frequency_cm-1": 27, "symmetry": "B1", "area_percent_of_strongest": null, "kinetic_energy_and_motion": "Hg 89%"}, {"frequency_cm-1": 30, "symmetry": "A2", "area_percent_of_strongest": null, "kinetic_energy_and_motion": "Hg 90%"}, {"frequency_cm-1": 41, "symmetry": "A1", "area_percent_of_strongest": null, "kinetic_energy_and_motion": "Hg 78%"}, {"frequency_cm-1": 42, "symmetry": "B2", "area_percent_of_strongest": null, "kinetic_energy_and_motion": "Hg 83%"}, {"frequency_cm-1": 45, "symmetry": "B1", "area_percent_of_strongest": null, "kinetic_energy_and_motion": "Hg 77%, Se 18%"}, {"frequency_cm-1": 50, "symmetry": "A2", "area_percent_of_strongest": 13, "kinetic_energy_and_motion": "Hg 70%, Se 24%"}, {"frequency_cm-1": 54, "symmetry": "B2", "area_percent_of_strongest": 3, "kinetic_energy_and_motion": "Hg 73%, Se 18%"}, {"frequency_cm-1": 82, "symmetry": "A1", "area_percent_of_strongest": 100, "kinetic_energy_and_motion": "S 35%, Mg 30%, Hg 24%"}, {"frequency_cm-1": 114, "symmetry": "B2", "area_percent_of_strongest": 6, "kinetic_energy_and_motion": "Hg 48%, Se 31%"}, {"frequency_cm-1": 114, "symmetry": "B1", "area_percent_of_strongest": 6, "kinetic_energy_and_motion": "Hg 48%, Se 39%"}, {"frequency_cm-1": 120, "symmetry": "A2", "area_percent_of_strongest": 11, "kinetic_energy_and_motion": "Se 55%, Hg 33%"}, {"frequency_cm-1": 128, "symmetry": "A1", "area_percent_of_strongest": 22, "kinetic_energy_and_motion": "Se 59%, Hg 24%"}, {"frequency_cm-1": 151, "symmetry": "A1", "area_percent_of_strongest": 2, "kinetic_energy_and_motion": "Se 69%"}, {"frequency_cm-1": 154, "symmetry": "B1", "area_percent_of_strongest": 1, "kinetic_energy_and_motion": "Se 91%"}, {"frequency_cm-1": 155, "symmetry": "B2", "area_percent_of_strongest": 2, "kinetic_energy_and_motion": "Se 73%, Hg 17%"}, {"frequency_cm-1": 160, "symmetry": "A2", "area_percent_of_strongest": 1, "kinetic_energy_and_motion": "Se 87%"}, {"frequency_cm-1": 166, "symmetry": "A2", "area_percent_of_strongest": "<1", "kinetic_energy_and_motion": "Se 91%"}, {"frequency_cm-1": 172, "symmetry": "B2", "area_percent_of_strongest": 2, "kinetic_energy_and_motion": "Se 92%"}, {"frequency_cm-1": 172, "symmetry": "B1", "area_percent_of_strongest": 4, "kinetic_energy_and_motion": "Se 89%"}, {"frequency_cm-1": 173, "symmetry": "A1", "area_percent_of_strongest": 11, "kinetic_energy_and_motion": "Se 86%"}, {"frequency_cm-1": 194, "symmetry": "B2", "area_percent_of_strongest": 1, "kinetic_energy_and_motion": "S 45%, Mg 24%, Se 23%"}, {"frequency_cm-1": 225, "symmetry": "B2", "area_percent_of_strongest": "<1", "kinetic_energy_and_motion": "S 45%, Mg 27%, Se 27%"}, {"frequency_cm-1": 232, "symmetry": "A1", "area_percent_of_strongest": 8, "kinetic_energy_and_motion": "S 61%, Se 17%, Mg 17%"}, {"frequency_cm-1": 236, "symmetry": "A2", "area_percent_of_strongest": "<1", "kinetic_energy_and_motion": "S 89%; stretches Hg–S"}, {"frequency_cm-1": 244, "symmetry": "B1", "area_percent_of_strongest": "<1", "kinetic_energy_and_motion": "S 90%; stretches Hg–S"}, {"frequency_cm-1": 270, "symmetry": "B1", "area_percent_of_strongest": "<1", "kinetic_energy_and_motion": "Mg 79%, Se 21%"}, {"frequency_cm-1": 272, "symmetry": "A2", "area_percent_of_strongest": 1, "kinetic_energy_and_motion": "Mg 76%, Se 19%"}, {"frequency_cm-1": 300, "symmetry": "A1", "area_percent_of_strongest": 16, "kinetic_energy_and_motion": "Mg 66%, S 27%; stretches Mg–S"}, {"frequency_cm-1": 333, "symmetry": "B2", "area_percent_of_strongest": "<1", "kinetic_energy_and_motion": "Mg 55%, S 45%; stretches Mg–S"}, {"frequency_cm-1": 337, "symmetry": "B2", "area_percent_of_strongest": "<1", "kinetic_energy_and_motion": "Mg 63%, S 36%; stretches Mg–S"}, {"frequency_cm-1": 362, "symmetry": "A1", "area_percent_of_strongest": "<1", "kinetic_energy_and_motion": "Mg 52%, S 47%; stretches Mg–S"}], "optical_modes_by_where_symmetry_allows_them": {"Raman": "8A2", "Raman and infrared": "9A1 + 7B1 + 9B2"}, "mean_electronic_permittivity": 7.25}, "ground_state": {"method": "r²SCAN+rVV10", "program": "dft", "energy_above_hull_meV_per_atom": 85, "magnetic_order": "none"}, "notes_on_the_results": {"notes": ["Its lines under 50 cm⁻¹ aren't counted among the strongest, in the shares or in the efficiencies. They lie close to the laser's own line, and their areas go nearly as the inverse square of an unsure frequency. As calculated, and in percent of the strongest line above 50 cm⁻¹, those areas are 80 at 21, 22 at 22, 6 at 27, 6 at 30, 75 at 41, 37 at 42 and 14 at 45 cm⁻¹.", "In the vibration at 82 cm⁻¹, with the largest move of an atom taken as 0.1 Å, the first-order changes of length include +0.02 Å for Hg–S (2.57 Å long) and −0.04 to +0.02 Å for Hg–Se (2.65 to 2.67 Å long, and changing most at 2.67).", "With a least direct gap of only 0.76 eV in r²SCAN+rVV10, the Raman strengths are rough, and in our test a gap of 1.2 eV gave ZnO the wrong strongest line. They grow fast as a gap narrows, so any error in the gap shows in them, and a laser of 2.33 eV that is near the real gap, or above it, gives other strengths, by resonance.", "Polar modes are given at their transverse frequencies, with only the Raman area that is scattered within about 15 cm⁻¹ of those. Their longitudinal and oblique waves scatter at other frequencies, up to 377 cm⁻¹, and are left out of the lines, the total and the shares."]}, "run_times": {"this_property": ["r²SCAN+rVV10 finite-difference Γ-point phonons with their ground state (12 atoms, 120 k-points): 11 s on one H100 GPU.", "r²SCAN DFPT permittivity and Born charges with their ground state (12 atoms, 120 k-points, further k-points of its own for the field's response): 6 s on one H100 GPU.", "r²SCAN DFPT Raman tensors and χ⁽²⁾ with their ground state (12 atoms, 4×4×4 k-mesh, 6×6×6 k-mesh for the density and further k-points of its own for the field's response): 20 min on 16 vCPUs (AMD EPYC).", "Together these used 5.3 vCPU-hours and 18 s of an H100."]}}